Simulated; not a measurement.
{"material": "amorphous SiO₂/largely crystalline HfO₂ with an oxide layer of 50% Ca and 50% Sm", "family": "dipole layers between amorphous silica and largely crystalline hafnia", "design": {"dopant": "Sm", "codopant": "Ca", "share": 50}, "added_cations_1e14_per_cm2": {"Ca": 3.63, "Sm": 3.63}, "method": "Learned potentials made this structure. NEP89 quenched the two films, and PET-MAD relaxed them, and then, with every mass set to 25 u, melted the middle of the stack at 5000 K, held it at 3200 K for 4.5 ps, cooled it to 1400 K in 9 ps and then to 100 K, and relaxed it. r²SCAN in our DFT code at 500 eV (PAW, Γ point, dipole correction) then relaxed it for up to 12 steps, towards 0.12 eV/Å. Atoms tagged 0 stayed where the potentials put them, and those tagged 2 moved as one body. The undoped stacks' and crystalline oxides' values were calculated beforehand in our DFT code, with the same PAW files. A threshold shift is the vacuum step of a blank, which is the same stack with a layer of HfO₂, less this stack's. The learned potential is poor for open 4f shells, so it melted Y in place of Sm, and only the DFT relaxation tells the two apart. There Sm is trivalent, with its 4f electrons held in the core, so their levels are left out of the gap.", "check_against_measurements": "This method missed its check: for six elements, differences between mean shifts were 0.32 V off, where 0.25 was allowed and predicting no change gives 0.44. That supports a large change's direction, and not its size. The other quantities are unchecked. No measured shift was compared for Ca. No measured shift was compared for Sm.", "limits": "There is no silicon channel, gate metal or fixed charge, and the layer was put at the interface by hand. The potentials have no explicit long-range electrostatics. PET-MAD's energies favour large dipoles more than r²SCAN's do, so it probably exaggerates differences between layers. The slab's free faces can set its gap. The melt's height is fixed by an assumed volume for each oxide, which the added thickness mostly repeats.", "note": "This is one small glass. Its step scatters from glass to glass by 0.6 to 1.2 V, depending on the layer, so only the mean of many is a prediction. A state's shares are as our DFT code divides it among the atoms, and another division would give other shares.", "caution": "Some of these results are doubtful; see the notes after them.", "zero_of_the_shifts": "The blank only adds HfO₂ to HfO₂, which should shift nothing, yet its vacuum step lies 0.26 ± 0.05 V from that of the stack with no layer, for an unknown cause. So the zero of these shifts is unsure by about that much, and those from the blank were mostly more negative than the measured ones.", "threshold_shift_of_all_cells_V": {"mean": -0.645, "standard_error": 0.078, "cells": 128, "mean_from_the_stack_with_no_layer": -0.38}, "r2SCAN": {"vacuum_step_hafnia_less_silica_eV": 0.251, "slab_gap_eV": 3.972, "highest_filled_state_shares": {"O": 0.95, "Si": 0.0, "Hf": 0.04, "Sm": 0.0, "Ca": 0.0}, "lowest_empty_state_shares": {"O": 0.7, "Si": 0.24, "Hf": 0.0, "Sm": 0.0, "Ca": 0.05}, "threshold_shift_V": -1.018, "largest_force_left_eV_per_angstrom": 0.062, "dopants": {"Ca": {"effective_coordination_number": 4.81, "oxygen_bond_angstrom": 2.33, "share_of_its_oxygens_on_Si": 0.47, "share_of_its_oxygens_on_Hf": 0.53}, "Sm": {"effective_coordination_number": 5.82, "oxygen_bond_angstrom": 2.327, "share_of_its_oxygens_on_Si": 0.4, "share_of_its_oxygens_on_Hf": 0.6}}, "Si_O_Si_bridges": 43, "oxygens_on_one_Si": 10, "O_O_bonds": 0}, "structure_from_the_learned_potentials": {"cell_angstrom": [10.5, 10.5, 29.0], "elements": "O Si Si O O Si Si O O Si O O O O O O Si Si O O O O O Si O O O O O Si O O Si Si Si O O O O O Si O Si O O Si O Si O O O O O O Si Si Si O Si O Si O O O O O Si Si Si O O O O O Hf O O O O O Hf O Hf O Hf O O O O Hf O O O O O Hf O Hf Hf O Hf O O Hf Hf O O O O Hf O O Hf O O Hf Hf O Hf Hf O Hf Hf O O O Hf O O O O Hf O Hf O O Hf Hf O O O O O O Sm Ca O O O O Ca Sm O O Ca O O O Sm Ca Sm O", "tags": "100010010110110111110011000011111010011100101100100110011100101100100111222212212121221211222221122221211212112212211212111111212112211222111111111111111111111111", "positions_angstrom": [[10.432, 3.684, 9.97], [0.858, 0.258, 6.561], [0.683, 7.931, 6.214], [0.767, 7.976, 7.844], [5.661, 3.318, 11.796], [5.648, 7.048, 6.468], [1.409, 3.101, 6.626], [2.849, 7.654, 12.885], [6.904, 7.275, 5.416], [2.88, 1.942, 12.115], [7.832, 9.365, 11.376], [8.52, 2.298, 8.089], [4.206, 1.204, 11.509], [6.682, 0.996, 12.534], [2.857, 6.079, 7.933], [1.846, 0.686, 12.311], [1.62, 7.623, 13.988], [5.742, 1.73, 11.494], [6.977, 6.995, 10.768], [9.963, 10.105, 12.429], [10.346, 3.455, 6.368], [1.143, 9.414, 5.68], [3.076, 2.806, 13.464], [9.427, 9.176, 11.222], [4.306, 6.373, 5.812], [8.108, 4.556, 6.867], [7.948, 8.412, 7.5], [8.141, 2.042, 5.616], [10.151, 9.664, 9.839], [7.543, 2.47, 9.414], [9.59, 7.544, 11.084], [0.514, 6.546, 13.643], [4.152, 7.254, 12.066], [8.178, 8.204, 5.88], [6.5, 8.588, 10.915], [1.36, 10.481, 8.084], [1.685, 6.778, 5.686], [2.353, 2.872, 10.814], [6.222, 9.243, 9.465], [1.201, 9.196, 14.075], [8.206, 0.493, 6.169], [6.148, 6.028, 7.616], [9.495, 3.674, 11.26], [6.993, 0.261, 7.264], [5.581, 1.14, 16.521], [0.785, 0.082, 13.377], [1.627, 2.932, 8.214], [8.802, 3.104, 6.692], [1.942, 8.189, 9.796], [5.395, 8.51, 7.197], [6.852, 3.969, 9.118], [8.414, 2.547, 10.791], [3.848, 6.759, 10.445], [9.749, 0.4, 6.684], [2.838, 5.842, 6.339], [1.518, 3.673, 9.706], [8.518, 6.454, 10.582], [4.886, 5.966, 12.641], [6.639, 9.308, 7.933], [1.596, 1.596, 5.993], [2.25, 6.262, 16.69], [2.412, 4.269, 6.054], [5.184, 8.526, 11.832], [6.311, 1.555, 9.877], [9.667, 7.594, 5.69], [8.064, 9.692, 5.175], [2.527, 6.663, 9.466], [0.899, 9.18, 8.935], [7.376, 5.182, 8.185], [8.503, 6.012, 9.013], [2.15, 7.353, 15.523], [1.804, 5.283, 9.941], [4.572, 6.493, 22.014], [4.242, 8.242, 23.825], [3.094, 9.993, 23.399], [7.051, 4.743, 23.779], [6.034, 4.735, 20.192], [9.496, 8.246, 23.822], [7.094, 9.996, 21.819], [0.936, 6.268, 17.762], [0.43, 1.243, 22.293], [8.718, 5.122, 11.474], [5.687, 4.742, 22.3], [3.174, 1.22, 19.977], [3.097, 2.992, 23.397], [1.799, 4.748, 23.775], [3.542, 9.96, 18.169], [7.1, 6.487, 21.817], [3.408, 2.735, 17.999], [7.442, 9.918, 19.783], [4.57, 2.993, 22.006], [4.568, 9.995, 22.014], [9.821, 6.496, 22.009], [1.798, 1.243, 23.765], [9.495, 4.748, 23.825], [2.066, 9.972, 19.664], [3.335, 6.805, 17.822], [8.35, 6.493, 23.402], [5.685, 1.245, 22.304], [9.493, 1.239, 23.821], [8.348, 2.994, 23.407], [5.927, 8.242, 20.22], [1.844, 2.997, 21.813], [2.112, 2.981, 19.63], [6.987, 6.52, 16.273], [7.1, 2.993, 21.821], [0.698, 2.875, 18.113], [9.82, 2.997, 22.017], [0.665, 1.273, 20.18], [9.948, 1.213, 18.536], [9.814, 9.993, 22.004], [7.054, 8.242, 23.771], [9.943, 4.604, 18.053], [1.844, 9.99, 21.812], [1.849, 6.492, 21.812], [7.328, 3.029, 19.74], [7.346, 6.408, 19.691], [4.239, 1.247, 23.825], [4.681, 8.287, 18.592], [3.097, 6.492, 23.4], [3.158, 4.781, 19.697], [4.678, 1.229, 18.487], [2.002, 6.475, 19.72], [6.195, 8.355, 16.157], [0.644, 4.806, 20.009], [0.712, 10.174, 18.168], [0.435, 4.747, 22.298], [8.512, 6.29, 17.642], [1.801, 8.245, 23.769], [7.995, 0.895, 15.381], [0.741, 8.168, 20.082], [8.348, 9.992, 23.401], [7.051, 1.247, 23.78], [6.916, 10.172, 16.481], [8.418, 8.168, 19.729], [4.241, 4.739, 23.82], [0.434, 8.246, 22.294], [5.683, 8.244, 22.301], [8.529, 4.724, 19.654], [5.94, 1.262, 20.162], [5.922, 6.587, 18.235], [8.506, 1.21, 19.965], [8.505, 10.19, 17.848], [3.248, 8.169, 19.978], [4.573, 4.656, 17.99], [5.12, 4.106, 13.847], [5.914, 4.81, 16.072], [10.125, 4.358, 16.038], [7.989, 6.573, 14.659], [6.02, 9.91, 18.36], [5.378, 5.046, 10.65], [7.172, 2.831, 16.25], [7.685, 3.473, 14.257], [10.046, 3.317, 12.692], [9.978, 8.254, 18.114], [2.763, 4.816, 16.259], [6.022, 2.975, 18.237], [8.65, 2.853, 17.938], [9.394, 5.117, 14.115], [1.566, 2.983, 15.414], [8.538, 1.627, 13.439], [0.264, 1.202, 14.382]]}, "structure_after_r2SCAN": {"cell_angstrom": [10.5, 10.5, 29.0], "elements": "O Si Si O O Si Si O O Si O O O O O O Si Si O O O O O Si O O O O O Si O O Si Si Si O O O O O Si O Si O O Si O Si O O O O O O Si Si Si O Si O Si O O O O O Si Si Si O O O O O Hf O O O O O Hf O Hf O Hf O O O O Hf O O O O O Hf O Hf Hf O Hf O O Hf Hf O O O O Hf O O Hf O O Hf Hf O Hf Hf O Hf Hf O O O Hf O O O O Hf O Hf O O Hf Hf O O O O O O Sm Ca O O O O Ca Sm O O Ca O O O Sm Ca Sm O", "tags": "100010010110110111110011000011111010011100101100100110011100101100100111222212212121221211222221122221211212112212211212111111212112211222111111111111111111111111", "positions_angstrom": [[10.322, 3.672, 9.851], [0.858, 0.258, 6.561], [0.683, 7.931, 6.214], [0.767, 7.976, 7.844], [5.539, 3.152, 11.613], [5.648, 7.048, 6.468], [1.409, 3.101, 6.626], [2.869, 7.482, 12.877], [6.904, 7.275, 5.416], [2.786, 1.818, 12.0], [7.904, 9.226, 11.43], [8.52, 2.298, 8.089], [4.01, 1.097, 11.178], [6.451, 0.718, 12.204], [2.857, 6.079, 7.933], [1.764, 0.564, 12.241], [1.626, 7.484, 13.96], [5.554, 1.582, 11.236], [6.983, 6.935, 10.741], [10.048, 9.813, 12.473], [10.346, 3.455, 6.368], [1.143, 9.414, 5.68], [3.135, 2.592, 13.353], [9.487, 8.991, 11.225], [4.306, 6.373, 5.812], [8.108, 4.556, 6.867], [7.948, 8.412, 7.5], [8.141, 2.042, 5.616], [10.142, 9.596, 9.852], [7.46, 2.426, 9.335], [9.636, 7.378, 11.026], [0.456, 6.506, 13.545], [4.179, 7.144, 12.056], [8.178, 8.204, 5.88], [6.527, 8.538, 10.938], [1.36, 10.481, 8.084], [1.685, 6.778, 5.686], [2.182, 2.85, 10.822], [6.286, 9.219, 9.484], [1.367, 9.086, 14.105], [8.206, 0.493, 6.169], [6.148, 6.028, 7.616], [9.417, 3.525, 11.161], [6.993, 0.261, 7.264], [5.384, 0.695, 16.326], [0.824, -0.081, 13.395], [1.627, 2.932, 8.214], [8.802, 3.104, 6.692], [1.95, 8.182, 9.786], [5.395, 8.51, 7.197], [6.852, 3.969, 9.118], [8.322, 2.4, 10.71], [3.834, 6.692, 10.428], [9.749, 0.4, 6.684], [2.838, 5.842, 6.339], [1.425, 3.67, 9.689], [8.501, 6.34, 10.573], [4.919, 5.838, 12.579], [6.639, 9.308, 7.933], [1.596, 1.596, 5.993], [2.063, 5.921, 16.589], [2.412, 4.269, 6.054], [5.198, 8.428, 11.831], [6.185, 1.518, 9.636], [9.667, 7.594, 5.69], [8.064, 9.692, 5.175], [2.504, 6.641, 9.467], [0.899, 9.18, 8.935], [7.376, 5.182, 8.185], [8.522, 5.987, 8.986], [2.095, 7.079, 15.482], [1.724, 5.279, 9.911], [4.33, 6.046, 21.856], [4.0, 7.795, 23.667], [2.852, 9.546, 23.241], [6.809, 4.296, 23.62], [5.78, 4.312, 19.995], [9.253, 7.798, 23.664], [6.852, 9.549, 21.661], [0.732, 5.905, 17.614], [0.188, 0.796, 22.134], [8.636, 4.968, 11.413], [5.445, 4.295, 22.142], [2.973, 0.793, 19.804], [2.855, 2.545, 23.238], [1.557, 4.301, 23.617], [3.304, 9.516, 18.021], [6.858, 6.04, 21.659], [3.152, 2.254, 17.759], [7.188, 9.51, 19.621], [4.328, 2.546, 21.848], [4.326, 9.548, 21.856], [9.579, 6.049, 21.851], [1.555, 0.796, 23.607], [9.252, 4.301, 23.667], [1.835, 9.539, 19.517], [3.127, 6.393, 17.762], [8.108, 6.046, 23.244], [5.443, 0.798, 22.146], [9.25, 0.792, 23.662], [8.106, 2.547, 23.249], [5.702, 7.815, 20.075], [1.602, 2.55, 21.654], [1.9, 2.517, 19.488], [6.845, 6.129, 16.106], [6.858, 2.546, 21.663], [0.497, 2.424, 17.976], [9.578, 2.55, 21.859], [0.45, 0.826, 20.027], [9.721, 0.779, 18.403], [9.572, 9.546, 21.846], [6.811, 7.796, 23.613], [9.732, 4.205, 18.002], [1.602, 9.543, 21.654], [1.607, 6.045, 21.654], [7.104, 2.596, 19.598], [7.122, 6.001, 19.542], [3.997, 0.8, 23.666], [4.447, 7.87, 18.487], [2.854, 6.045, 23.242], [2.892, 4.316, 19.562], [4.462, 0.774, 18.29], [1.786, 6.064, 19.59], [6.075, 7.943, 15.843], [0.392, 4.391, 19.837], [0.484, 9.746, 18.017], [0.193, 4.3, 22.14], [8.326, 5.846, 17.531], [1.559, 7.798, 23.611], [7.8, 0.431, 15.121], [0.509, 7.728, 19.916], [8.106, 9.545, 23.243], [6.808, 0.8, 23.622], [6.721, 9.738, 16.273], [8.18, 7.763, 19.564], [3.999, 4.292, 23.661], [0.192, 7.799, 22.136], [5.44, 7.797, 22.142], [8.28, 4.303, 19.559], [5.71, 0.779, 19.985], [5.75, 6.25, 18.035], [8.282, 0.775, 19.83], [8.279, 9.804, 17.675], [3.023, 7.759, 19.882], [4.392, 4.246, 17.858], [5.024, 3.878, 13.708], [5.773, 4.438, 15.88], [10.008, 3.947, 16.002], [7.917, 6.198, 14.544], [5.799, 9.444, 18.147], [5.343, 4.964, 10.597], [7.036, 2.414, 16.06], [7.595, 3.133, 14.034], [10.031, 3.063, 12.523], [9.742, 7.838, 17.974], [2.572, 4.491, 16.122], [5.814, 2.489, 18.083], [8.464, 2.455, 17.849], [9.476, 4.817, 14.049], [1.483, 2.533, 15.724], [8.41, 1.274, 13.172], [0.236, 0.997, 14.398]]}, "notes_on_the_results": {"known_limit": "Where our DFT code holds a lanthanide's 4f shell in the core, it uses pslibrary's PAW files with an added f projector. That projector was set by agreement with VASP, so a repeat in VASP isn't wholly independent. "}, "run_times": ["melt and quench of 2 cells with the learned potential PET-MAD, 64 runs (162 atoms): 2,143 to 5,808 s each on 4 vCPUs (AMD EPYC, Intel Xeon).", "r²SCAN relaxation in our DFT code, 128 runs (162 atoms): 126 to 911 s each on 16 vCPUs (AMD EPYC, Intel Xeon).", "HSE06 single point in our DFT code, 4 runs (162 atoms): 661 to 1,191 s each on 16 vCPUs (AMD EPYC, Intel Xeon)."]}